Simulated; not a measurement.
{"formula": "C12H8IN3", "space_group": "P-1", "property": "band gap under pressure", "method": {"name": "r²SCAN+rVV10, from cells of slightly less and more volume with the shape and atoms relaxed, at 0 K", "program": "dft", "known_error": "In our tests of r²SCAN on nine mostly stiff crystals without moments, the gap's dE/d ln V was on average 1.0 eV from the measured one and its dE/dP 7 meV per GPa, though a soft crystal's error per GPa can be many times that."}, "notes": ["Its molecules, chains or layers are only weakly bound to one another, so the modulus, and any slope per GPa, is rough.", "The slopes leave out spin–orbit coupling, which can change them.", "The remaining notes are on the crystal's structure and ground state.", "r²SCAN makes azides too stable beside N₂. So an azide can seem stable though the real one would release energy by giving off N₂.", "In a crystal of molecules, the gap in r²SCAN+rVV10 was typically 35 to 45% narrower than by G₀W₀ in our tests."], "caution": "Some of these results are doubtful; see the notes after them.", "values": {"gap_slope_with_pressure_meV_per_GPa": 42.7, "gap_slope_with_log_volume_eV": -0.54, "least_direct_gap_slope_with_log_volume_eV": -0.59, "hydrostatic_bulk_modulus_GPa": 12.6}, "structure": {"cell": {"a": 7.362, "b": 8.702, "c": 9.807, "alpha": 113.2, "beta": 91.96, "gamma": 111.58}, "sites": [["C", "2i", 0.1634, 0.3512, 0.2681], ["C", "2i", 0.1775, 0.2686, 0.1182], ["C", "2i", 0.1868, 0.5333, 0.335], ["C", "2i", 0.2115, 0.1156, 0.7846], ["C", "2i", 0.2155, 0.3673, 0.0313], ["C", "2i", 0.227, 0.6356, 0.2519], ["C", "2i", 0.2308, 0.2945, 0.8728], ["C", "2i", 0.2301, 0.0614, 0.6347], ["C", "2i", 0.2408, 0.5505, 0.1028], ["C", "2i", 0.2703, 0.4131, 0.8036], ["C", "2i", 0.2674, 0.1829, 0.569], ["C", "2i", 0.2887, 0.362, 0.654], ["H", "2i", 0.1325, 0.2718, 0.3331], ["H", "2i", 0.1602, 0.1272, 0.0693], ["H", "2i", 0.1776, 0.5972, 0.4529], ["H", "2i", 0.1829, 0.0189, 0.8334], ["H", "2i", 0.2155, 0.9224, 0.5687], ["H", "2i", 0.2463, 0.7774, 0.3011], ["H", "2i", 0.2794, 0.1372, 0.451], ["H", "2i", 0.3208, 0.4598, 0.6062], ["N", "2i", 0.3097, 0.9827, 0.1926], ["N", "2i", 0.3697, 0.774, 0.7212], ["N", "2i", 0.4706, 0.1037, 0.2353], ["I", "2i", 0.2962, 0.6767, 0.9539]], "relaxed_in": "r²SCAN+rVV10", "starting_structure": "a measured one from the Crystallography Open Database"}, "ground_state": {"method": "r²SCAN+rVV10", "program": "dft", "energy_above_hull_meV_per_atom": 405, "band_gap_eV": 3.01, "band_gap_with_spin_orbit_eV": 3.0, "magnetic_order": "none"}, "notes_on_the_results": {"notes": ["With 2% less and more volume (steps of 0.02 in ln V), and the shape and atoms relaxed, the pressure changes by +0.27 and −0.23 GPa, which is a bulk modulus of 12.6 GPa. Each 1% of volume changes a by 0.56%, b by 0.20% and c by 0.28%, and the angles too.", "The r²SCAN+rVV10 gap changes by +11 meV when squeezed and by −10 meV when stretched, so dE/d ln V is −0.54 eV and dE/dP is 42.7 meV per GPa.", "The least direct gap changes by +12 meV when squeezed and by −12 meV when stretched, so its dE/d ln V is −0.59 eV and its dE/dP is 46.9 meV per GPa.", "A slope of under 1 eV in the volume is within the method's error, so even its sign is unsure."]}, "run_times": {"this_property": ["r²SCAN+rVV10 relaxation in a fixed cell, 11 runs (48 atoms, 80 k-points): from 22 s to 2.8 min (both of those: 4 steps) on 16 vCPUs, summing to 15 min.", "r²SCAN+rVV10 single point with band energies, 3 runs (48 atoms, bands at 54 k-points): from 24 s (24 k-points) to 28 s (3×3×3 k-mesh) on 16 vCPUs (Intel Xeon), summing to 77 s.", "Together these used 4.3 vCPU-hours."]}}